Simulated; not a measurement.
{"formula": "Co2Fe3W(PO4)6", "space_group": "R3", "property": "relaxed structure and formation energy", "method": {"name": "r²SCAN+U (U = 2.3 eV on Co, 2.5 eV on Fe and 3 eV on W)", "program": "dft", "known_error": "On oxides and halides with a U in our tests, it missed measured formation enthalpies by 0.03 eV per atom and volumes by 1% on average. Its competing phases and elements may have used any of our builds. Put on one zero, their energies agreed within 0.13 meV per atom in nine of ten, but about one magnetic run in fifty ended in another state."}, "notes": ["A learned potential took the relaxation's first steps, and DFT finished it. No distortion of lower symmetry was looked for, except any that an order of spins or orbitals brings, so the crystal may be unstable against one.", "The values with spin–orbit coupling rest on a further run, with no atom moved and the spins started along c. All the others leave it out.", "The hull is built from a list of measured and predicted phases of these elements, in the same method. Most of those were relaxed by a learned potential and then loosely by DFT, which in a few left the potential's cell as it was.", "The energies of the metals with a U, and of O₂, F₂ and Cl₂, each have a shift that is fitted to measured formation enthalpies.", "A label such as Co1 counts that element's sites, in the structure's order.", "The formation energy is relative to Co's fitted energy, Fe's fitted energy, W's fitted energy, black P (measured enthalpies usually start from red P or else from white P, which lies higher) and O₂'s fitted energy.", "The formation energy isn't corrected for spin–orbit coupling.", "The gap in r²SCAN+U may be too narrow, but a U on Mo or W can also open a gap in a crystal that is really a metal.", "The magnetic orders were compared without spin–orbit coupling, which is strong on W, and can change which is lowest.", "r²SCAN+U can choose the wrong magnetic order, or give one to a crystal that really has none."], "caution": "Some of these results are doubtful; see the notes after them.", "structure": {"cell": {"a": 8.596, "c": 20.581}, "sites": [["Co", "3a", 0, 0, -0.0024], ["Co", "3a", 0, 0, 0.4952], ["Fe", "3a", 0, 0, 0.1394], ["Fe", "3a", 0, 0, 0.3503], ["Fe", "3a", 0, 0, 0.6386], ["W", "3a", 0, 0, 0.8506], ["P", "9b", 0.0046, 0.7093, 0.2439], ["P", "9b", 0.0351, 0.3671, 0.4093], ["O", "9b", -0.0012, 0.8016, 0.3055], ["O", "9b", 0.0088, 0.1987, 0.8054], ["O", "9b", 0.0129, 0.833, 0.916], ["O", "9b", 0.0187, 0.1834, 0.4207], ["O", "9b", 0.1408, 0.6747, 0.8495], ["O", "9b", 0.1437, 0.466, 0.3507], ["O", "9b", 0.1676, 0.4839, 0.7364], ["O", "9b", 0.1676, 0.6829, 0.2367]], "relaxed_in": "r²SCAN+U (U = 2.3 eV on Co, 2.5 eV on Fe and 3 eV on W)", "before_relaxation": {"source": "a calculated one from the Materials Project", "space_group": "R3", "cell": {"a": 8.678, "c": 20.823}, "sites": [["Co", "3a", 0, 0, 0], ["Co", "3a", 0, 0, 0.4954], ["Fe", "3a", 0, 0, 0.1399], ["Fe", "3a", 0, 0, 0.3517], ["Fe", "3a", 0, 0, 0.6379], ["W", "3a", 0, 0, 0.8522], ["P", "9b", 0.0054, 0.7111, 0.2442], ["P", "9b", 0.0367, 0.3685, 0.4091], ["O", "9b", 0.001, 0.8039, 0.3055], ["O", "9b", 0.0101, 0.1992, 0.8048], ["O", "9b", 0.0125, 0.8314, 0.917], ["O", "9b", 0.0208, 0.1847, 0.4207], ["O", "9b", 0.1416, 0.6752, 0.85], ["O", "9b", 0.1432, 0.4658, 0.3503], ["O", "9b", 0.1666, 0.4832, 0.7367], ["O", "9b", 0.1679, 0.6837, 0.2365]]}}, "values": {"formation_energy_eV_per_atom": -2.184, "energy_above_hull_meV_per_atom": 25, "band_gap_eV": 1.95, "gap_is_direct": true, "least_direct_gap_eV": 1.95, "density_g_per_cm3": 3.93, "volume_Å3_per_atom": 12.19, "magnetic_order": "ferrimagnetic", "kind_of_order_is_decided_in_this_method": true, "net_moment_μB_per_formula_unit": 4.0, "band_gap_with_spin_orbit_eV": 1.84, "dimensions_of_bonding": 3, "is_polar": true, "nearest_neighbours_Å": {"P–O": 1.5, "Fe–O": 1.91, "W–O": 1.91, "Co–O": 2.11}, "neighbours": {"Co1": "6 O (3 at 2.11 and 3 at 2.25 Å)", "Co2": "6 O at 2.15 Å", "Fe1, Fe2 and Fe3": "6 O at 1.91 to 2.09 Å [FeO₆ octahedron, angles 77 to 100°]", "W": "6 O (3 at 1.91 and 3 at 2.01 Å) [WO₆ octahedron, angles 80 to 98°]", "P1 and P2": "4 O at 1.50 to 1.59 Å", "O1, O5 and O6": "1 P at 1.50 to 1.51 Å and 1 Fe at 1.91 to 1.93 Å (P–O–Fe 151 to 155°)", "O2": "1 P at 1.58 Å and 1 W at 1.91 Å (P–O–W 154°)", "O3": "1 P at 1.59 Å, 1 W at 2.01 Å and 1 Co at 2.25 Å", "O4, O7 and O8": "1 P at 1.53 Å, 1 Fe at 2.06 to 2.09 Å and 1 Co at 2.11 to 2.15 Å"}, "shortest_distances_of_other_pairs_Å": {"Co–Fe": 2.92, "Co–W": 3.02}, "lowest_mixture_of_other_formulas": [{"formula": "Fe3(P2O7)2", "space_group": "Pnma", "share_of_atoms": 0.371, "formation_energy_eV_per_atom": -2.247, "structure_is_from": "the Materials Project"}, {"formula": "Co3Fe4(PO4)6", "space_group": "P-1", "share_of_atoms": 0.28, "formation_energy_eV_per_atom": -2.156, "structure_is_from": "the Materials Project"}, {"formula": "Co2P2O7", "space_group": "P2_1/c", "share_of_atoms": 0.181, "formation_energy_eV_per_atom": -2.133, "structure_is_from": "the Materials Project"}, {"formula": "W2O4(PO4)", "space_group": "P2_12_12_1", "share_of_atoms": 0.111, "formation_energy_eV_per_atom": -2.293, "structure_is_from": "the Materials Project"}, {"formula": "W2O3(PO4)2", "space_group": "Pnma", "share_of_atoms": 0.057, "formation_energy_eV_per_atom": -2.304, "structure_is_from": "the Materials Project"}], "energy_above_that_mixture_meV_per_atom": 25}, "notes_on_the_results": {"notes": ["Through its 6 O, Co1 shares faces with 1 Fe and 1 W, and corners with 6 P. Through its 6 O, Co2 shares faces with 2 Fe, and corners with 6 P. Through its 6 O, each Fe shares a face with 1 Co, and corners with 6 P. Through its 6 O, W shares a face with 1 Co, and corners with 6 P. Through its 4 O, each P shares corners with 2 Co, 3 Fe and 1 W.", "No other structure of this formula was found to lie lower.", "Occupations of the d shells' natural orbitals, out of 1 for each spin, with U = 2.3 eV on Co and 2.5 eV on Fe and 3 eV on W: Co1, majority 1.00 × 4, 0.99 and minority 1.00, 0.99, 0.09, 0.08, 0.03; Co2, majority 1.00 × 2, 0.99 × 3 and minority 1.00, 0.99, 0.09 × 2, 0.03; Fe1, majority 1.00, 0.99 × 4 and minority 0.21 × 2, 0.10 × 2, 0.07; Fe2, majority 1.00, 0.99 × 4 and minority 0.21 × 2, 0.10 × 2, 0.07. Other sites are left out.", "The electrons with a U may settle in several states, and this is the lowest that a search found in this cell. The orbitals with a U have less symmetry than the starting structure, and the atoms were free to follow.", "The band gap is direct, at the zone-boundary point k = (0, 0.5, 1). Both edges of the gap belong to the minority spin. The conduction bands are as low at Γ, to within 0.01 eV. Here k is in the reciprocal axes of the conventional cell.", "Its band edges weren't searched for again with spin–orbit coupling, so its gap with that may be too wide."]}, "run_times": {"relaxation_and_ground_state": ["The learned potential PET-OMat, first guess at the structure, which DFT may not use (36 atoms): 11 s on 4 vCPUs (Intel Xeon).", "r²SCAN+U single point (36 atoms, 3×3×3 k-mesh, spin-polarised): 47 s on 16 vCPUs (AMD EPYC).", "r²SCAN+U search for the lowest filling of the orbitals, 3 runs (36 atoms, spin-polarised, light settings): from 2.0 min to 26 min (both of those: 8 k-points) on 4 vCPUs, summing to 38 min.", "r²SCAN+U single point, 53 runs: from 19 s (36 atoms, 3×3×3 k-mesh, light settings) to 3.0 min (72 atoms, 45 k-points, spin-polarised) on 16 vCPUs, summing to 33 min.", "r²SCAN+U relaxation, 9 runs (36 atoms): from 43 s (48 k-points, 2 steps) to 3.7 min (90 k-points, spin-polarised, 4 steps) on 16 vCPUs, summing to 18 min.", "r²SCAN+U single point with band energies, 3 runs (36 atoms, spin-polarised): from 35 s (3×3×3 k-mesh, bands at 17 k-points) to 3.1 min (90 k-points, bands at 121 k-points) on 16 vCPUs, summing to 6.3 min.", "r²SCAN+U+SOC single point with band energies (36 atoms, 3×3×3 k-mesh, bands at 17 k-points): 2.1 min on 16 vCPUs (Intel Xeon).", "Together these used 19 vCPU-hours."]}}